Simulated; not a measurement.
{"formula": "SrAl2(P2O7)2", "space_group": "P-1", "property": "Seebeck coefficient against doping and temperature", "of": {"carriers": "holes"}, "method": {"name": "Boltzmann equation at a constant relaxation time, on r²SCAN's bands with spin–orbit coupling", "program": "The DFT code and BoltzTraP2 26.3.1", "known_error": "In our only tests with gaps over 1 eV in r²SCAN, on three oxides and TiCoSb, whose gaps reach 2.2 eV, it fell short of all 14 measured coefficients, typically by a third."}, "notes": ["BoltzTraP2 interpolated the bands from 175 k-points that symmetry leaves distinct, and misses further points near the edges by about 1 meV.", "Each mass is that of one parabolic band with as many holes and the same conductivity or Seebeck coefficient.", "The values without an axis are for grains of all orientations side by side. In so low a symmetry the axes are the conductivity's principal ones, which are found anew at each doping and temperature.", "While one sign of carrier conducts, the coefficient depends on how the relaxation time changes with energy, and not on its length. The second set of values has scattering in proportion to the density of states, which in doped crystals missed measurements by more, nearly always falling short, and sometimes had the wrong sign.", "Doping only moves the Fermi level in the static crystal's bands, which is crude at 10²¹ per cm³. Phonon drag and polarons are left out, and whether the crystal can be so doped or so heated isn't calculated.", "The remaining notes are on the crystal's structure and ground state.", "The gap in r²SCAN is typically 20 to 30% too narrow, by our tests."], "caution": "Some of these results are doubtful; see the notes after them.", "values": {"net_doping_per_cm3": [1e+18, 1e+19, 1e+20, 1e+21], "seebeck_coefficient_microvolt_per_K": {"300 K": [733, 534, 336, 143], "600 K": [795, 596, 398, 201], "900 K": [822, 624, 425, 226]}, "seebeck_coefficient_with_scattering_by_density_of_states_microvolt_per_K": {"300 K": [715, 516, 320, 136], "600 K": [776, 577, 379, 181], "900 K": [804, 605, 407, 207]}, "seebeck_coefficient_by_axis_microvolt_per_K": {"best conducting": {"300 K": [740, 542, 343, 146], "600 K": [789, 590, 392, 192], "900 K": [812, 613, 415, 214]}, "second": {"300 K": [699, 501, 303, 114], "600 K": [784, 586, 388, 199], "900 K": [829, 631, 434, 250]}, "third": {"300 K": [746, 548, 351, 179], "600 K": [854, 656, 458, 263], "900 K": [868, 670, 470, 257]}}, "conductivity_over_relaxation_time_1e18_per_ohm_m_s": {"300 K": [0.0042, 0.042, 0.42, 3.7], "600 K": [0.0033, 0.033, 0.33, 3.1], "900 K": [0.0027, 0.027, 0.27, 2.5]}, "conductivity_over_relaxation_time_by_axis_1e18_per_ohm_m_s": {"best conducting": {"300 K": [0.0093, 0.093, 0.93, 8.7], "600 K": [0.0073, 0.073, 0.73, 6.8], "900 K": [0.0057, 0.057, 0.57, 5.3]}, "second": {"300 K": [0.0024, 0.024, 0.23, 1.7], "600 K": [0.0016, 0.016, 0.15, 1.4], "900 K": [0.0013, 0.013, 0.12, 1.2]}, "third": {"300 K": [0.00093, 0.0093, 0.092, 0.81], "600 K": [0.001, 0.01, 0.1, 1.1], "900 K": [0.0011, 0.011, 0.11, 1.1]}}, "fermi_level_below_the_valence_band_top_eV": {"300 K": [-0.17, -0.11, -0.05, 0.03], "600 K": [-0.38, -0.26, -0.14, -0.01], "900 K": [-0.61, -0.43, -0.25, -0.07]}, "conductivity_mass_in_electron_masses": {"300 K": [6.7, 6.7, 6.8, 7.6], "600 K": [8.5, 8.5, 8.6, 9.1], "900 K": [10, 11, 11, 11]}, "seebeck_mass_in_electron_masses": {"300 K": [6.4, 6.4, 6.3, 5.7], "600 K": [5.2, 5.2, 5.1, 4.9], "900 K": [4.2, 4.2, 4.2, 4.0]}, "highest_power_factor_over_relaxation_time_1e10_W_per_m_K2_s": {"300 K": 8.0, "600 K": 13, "900 K": 13}, "doping_at_that_power_factor_per_cm3": {"300 K": 7e+20, "600 K": 1e+21, "900 K": 1e+21}, "seebeck_coefficient_at_that_power_factor_microvolt_per_K": {"300 K": 178, "600 K": 201, "900 K": 226}, "gap_of_these_bands_eV": 6.12}, "structure": {"cell": {"a": 4.694, "b": 6.964, "c": 7.624, "alpha": 89.66, "beta": 87.01, "gamma": 74.29}, "sites": [["Sr", "1a", 0, 0, 0], ["Al", "1b", 0, 0, 0.5], ["Al", "1e", 0.5, 0.5, 0], ["P", "2i", 0.0257, 0.3796, 0.2474], ["P", "2i", 0.3875, 0.2333, 0.6946], ["O", "2i", 0.0937, 0.1845, 0.3436], ["O", "2i", 0.1407, 0.6434, 0.916], ["O", "2i", 0.1803, 0.0976, 0.6953], ["O", "2i", 0.1987, 0.451, 0.6364], ["O", "2i", 0.3023, 0.442, 0.2011], ["O", "2i", 0.358, 0.8205, 0.4378], ["O", "2i", 0.4762, 0.2502, 0.8851]], "relaxed_in": "r²SCAN", "starting_structure": "a guess, made by putting other elements into another crystal's structure, and relaxing or resizing it with learned potentials"}, "ground_state": {"method": "r²SCAN", "program": "dft", "energy_above_hull_meV_per_atom": 0, "magnetic_order": "none"}, "notes_on_the_results": {"notes": ["The holes are so heavy that they may hop rather than move in bands, which the calculation assumes.", "The bands have a gap of 6.12 eV, against a gap of 6.12 eV without spin–orbit coupling.", "Within 0.3 eV of their top, the valence bands have maxima at the zone-boundary point k = (0, 0.5, −0.5) (one valley), at the zone-boundary point k = (0, 0, 0.5) (one valley, 0.10 eV lower) and at the zone-boundary point k = (0, 0.5, 0) (one valley, 0.11 eV lower). Here k is in the reciprocal axes of the conventional cell. Valleys with a barrier of under 15 meV between them count as one.", "The highest power factor is sought among the dopings of 10¹⁷ to 10²¹ per cm³ that give the coefficient the carriers' own sign, and leave the Fermi level within 0.5 eV of the gap. At 600 and 900 K it is still rising at one of those limits."]}, "run_times": {"this_property": ["r²SCAN+SOC single point with band energies, 3 runs (21 atoms, 40 k-points): from 16 s (bands at 7 k-points) to 39 s (bands at 117 k-points) on 16 vCPUs (AMD EPYC), summing to 89 s.", "BoltzTraP2, band interpolation and Boltzmann transport (21 atoms, 9 bands, 175 irreducible k-points): 8 s on 4 vCPUs (AMD EPYC).", "BoltzTraP2, band interpolation and search for valleys (21 atoms, 9 bands, 175 irreducible k-points): 4 s on 4 vCPUs (AMD EPYC).", "Together these used 25 vCPU-minutes."]}}